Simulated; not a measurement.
{"formula": "Ba(N3)2", "space_group": "P2_1/m", "property": "relaxed structure and ground state", "method": {"name": "PBE", "program": "dft", "in_general": "The crystal is relaxed with density functional theory in a plane-wave PAW code, using PBE, a GGA functional, with spin. DFT starts from a learned potential's guess (PET-MAD or PET-OMat) where that lies near the starting structure, and from the starting structure too where the guess goes far. A few collinear magnetic orders are tried wherever a moment survives, and the relaxation keeps the starting symmetry unless such an order lowers it. All this is at 0 K, for perfectly ordered crystals, without zero-point energy, spin–orbit coupling, a Hubbard U or long-range dispersion forces."}, "structure": {"cell": {"a": 5.514, "b": 4.422, "c": 9.792, "beta": 99.11}, "sites": [["Ba", "2e", 0.1738, 0.25, 0.2191], ["N", "2e", 0.1383, 0.25, 0.9034], ["N", "2e", 0.3482, 0.25, 0.8891], ["N", "2e", 0.5567, 0.25, 0.8772], ["N", "2e", 0.7129, 0.25, 0.3391], ["N", "2e", 0.7448, 0.25, 0.4614], ["N", "2e", 0.7762, 0.25, 0.5839]], "relaxed_in": "PBE", "starting_structure": "a measured one from the Crystallography Open Database", "before_relaxation": {"space_group": "P2_1/m", "cell": {"a": 5.448, "b": 4.399, "c": 9.613, "beta": 99.64}, "sites": [["Ba", "2e", 0.1712, 0.25, 0.2179], ["N", "2e", 0.1389, 0.25, 0.9044], ["N", "2e", 0.3509, 0.25, 0.8921], ["N", "2e", 0.562, 0.25, 0.8822], ["N", "2e", 0.7114, 0.25, 0.3358], ["N", "2e", 0.7412, 0.25, 0.4589], ["N", "2e", 0.7743, 0.25, 0.5831]]}}, "values": {"volume_Å3_per_atom": 16.84, "density_g_per_cm3": 3.12, "formation_energy_eV_per_atom": -0.161, "band_gap_eV": 3.85, "least_direct_gap_eV": 3.85, "magnetic_order": "none"}, "measured": ["Measured at an unlisted temperature: a = 5.448 Å, b = 4.399 Å, c = 9.613 Å and β = 99.64° (Reckeweg and Simon, Zeitschrift für Naturforschung B 58, 1097, 2003; COD 7222769). The relaxed volume is 3.8% larger. In the measured cell, the relaxed fractional coordinates put every atom within 0.06 Å of its measured place."], "notes_on_the_results": {"notes": ["Relaxed Ba(N₃)₂: space group P2_1/m, 14 atoms in the primitive cell, 16.84 Å³ per atom, 3.12 g/cm³", "Neighbours: Ba has 9 N at 2.90 to 3.07 Å [2 more N at 3.51 to 3.61 Å]. N1 has 1 N at 1.19 Å and 3 Ba (2 at 2.94 and 1 at 3.07 Å). N2 and N5 have 2 N at 1.17 to 1.19 Å (179 to 180° apart). N3, N4 and N6 have 1 N at 1.17 to 1.18 Å and 2 Ba at 2.90 to 3.02 Å.", "Formation energy: −0.161 eV per atom, from bcc Ba (space group Im-3m) and N₂ molecules.", "Magnetism: no moments survive from a start with parallel spins.", "Band gap (PBE): 3.85 eV, direct, at Γ."]}, "run_times": {"this_calculation": ["PBE single point, 2 runs (14 atoms): 5 s (180 k-points) and 16 s (48 k-points, spin-polarised) on 4 vCPUs.", "PBE relaxation (14 atoms, 48 k-points, 10 steps): 44 s on 4 vCPUs (Intel Xeon).", "PBE single point with band energies (14 atoms, 50 k-points, bands at 112 k-points): 11 s on 16 vCPUs (AMD EPYC).", "PBE single point with band energies (14 atoms, 50 k-points, bands at 5 k-points): 5 s on 4 vCPUs (Intel Xeon).", "Together these used 7.6 vCPU-minutes."]}}